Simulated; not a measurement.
{"formula": "Sr6IrN", "space_group": "C2/m", "property": "Bader charges", "method": {"name": "r²SCAN+rVV10, with Bader's analysis of the density", "program": "our DFT code", "known_error": "In our tests on over 100 crystals, our DFT code's and VASP's mean charges of an element differed by 0.01 e in the median, and by about 0.3 e at most, in perchlorates, where our DFT code's match a calculation with all the electrons."}, "notes": ["Sites are numbered by element in the order of the structure's list, and are given only where an element's atoms differ by 0.05 e or more.", "A Bader charge is not an oxidation state: in a salt it's usually smaller, and in an alloy it also counts how the atoms share the space.", "Our own script averages the atoms' charges, and gives any maximum of the density on a bond between two like atoms of a non-metal or metalloid to those atoms.", "Electrons between the atoms, as in an electride, count as an atom's unless the density has a maximum there.", "The values leave out spin–orbit coupling."], "caution": "The crystal's structure or ground state is in some doubt; see the notes after the results.", "structure": {"cell": {"a": 7.087, "b": 12.702, "c": 6.975, "beta": 107.54}, "sites": [["Sr", "4i", 0.2574, 0, 0.7241], ["Sr", "8j", 0.2217, 0.3566, 0.7397], ["Ir", "2a", 0, 0, 0], ["N", "2d", 0, 0.5, 0.5]], "relaxed_in": "r²SCAN+rVV10", "starting_structure": "a calculated one from the Alexandria database"}, "values": {"mean_charges_e": {"Sr": 0.79, "Ir": -2.69, "N": -2.04}, "charges_of_unlike_sites_e": {"Sr1": 0.44, "Sr2": 0.96}, "mean_basin_volumes_Å3": {"Sr": 36.5, "Ir": 56.9, "N": 23.5}}, "ground_state": {"method": "r²SCAN+rVV10", "program": "our DFT code", "energy_above_hull_meV_per_atom": 93, "magnetic_order": "none"}, "notes_on_the_results": {"notes": ["The remaining notes are on the crystal's structure and ground state.", "No moments are counted, by the atomic spheres and the net moment, but the run that gives the ground state's energy is spin-polarised, which the real crystal may not be. Its spin density's absolute value adds up to 0.17 μB per atom. Other results here may be for a state without spin."]}, "run_times": {"this_property": ["Our DFT code, r²SCAN+rVV10 single point with Bader charges, 2 runs (8 atoms, 288 k-points, spin-polarised): 70 to 80 s each on 16 vCPUs (AMD EPYC)."]}}